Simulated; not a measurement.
{"formula": "MgZn3S4", "space_group": "Pm", "property": "Bader charges", "method": {"name": "r²SCAN, with Bader's analysis of the density", "program": "our DFT code", "known_error": "In our tests on over 100 crystals, our DFT code's and VASP's mean charges of an element differed by 0.01 e in the median, and by about 0.3 e at most, in perchlorates, where our DFT code's match a calculation with all the electrons."}, "notes": ["Sites are numbered by element in the order of the structure's list, and are given only where an element's atoms differ by 0.05 e or more.", "A Bader charge is not an oxidation state: in a salt it's usually smaller, and in an alloy it also counts how the atoms share the space.", "Our own script averages the atoms' charges, and gives any maximum of the density on a bond between two like atoms of a non-metal or metalloid to those atoms.", "The remaining notes are on the crystal's structure and ground state.", "The gap in r²SCAN is typically 20 to 30% too narrow, by our tests."], "values": {"mean_charges_e": {"Mg": 1.67, "Zn": 0.97, "S": -1.15}, "charges_of_unlike_sites_e": {"S1": -1.15, "S2": -1.15, "S3": -1.32, "S4": -0.97}, "mean_basin_volumes_Å3": {"Mg": 6.2, "Zn": 13.3, "S": 29.2}}, "structure": {"cell": {"a": 6.308, "b": 3.856, "c": 6.694, "beta": 90.03}, "sites": [["Mg", "1a", 0, 0, 0], ["Zn", "1a", 0.4992, 0, 0.6632], ["Zn", "1b", 0.4993, 0.5, 0.17], ["Zn", "1b", 1, 0.5, 0.5004], ["S", "1a", 0.1276, 0, 0.6577], ["S", "1a", 0.6125, 0, 0.9988], ["S", "1b", 0.1301, 0.5, 0.1768], ["S", "1b", 0.6271, 0.5, 0.5006]], "relaxed_in": "r²SCAN", "starting_structure": "a calculated one from the Alexandria database"}, "ground_state": {"method": "r²SCAN", "program": "our DFT code", "energy_above_hull_meV_per_atom": 19, "magnetic_order": "none"}, "run_times": {"this_property": ["Our DFT code, r²SCAN single point with Bader charges (8 atoms, 216 k-points): 15 s on 4 vCPUs (AMD EPYC)."]}}